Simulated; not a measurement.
{"formula": "SrZnCo2F8", "space_group": "P2/m", "property": "band gap", "method": {"name": "HSE06, without phonons or spin–orbit coupling", "program": "dft", "known_error": "In our tests on 44 magnetic insulators of 3d metals, HSE06 missed the measured gap, mostly an edge of absorption, by 0.7 eV on average, and was usually too wide."}, "notes": ["Whether the gap is direct is judged in the zone of the magnetic cell, which is twice as large as the crystal's primitive cell and folds its bands.", "Excitations within a partly filled d shell can absorb light far below this gap.", "The remaining notes are on the crystal's structure and ground state.", "r²SCAN+U can choose the wrong magnetic order, or give one to a crystal that really has none."], "values": {"band_gap_eV": 5.01, "gap_type": "direct", "least_direct_gap_eV": 5.01, "sizes_of_the_largest_moments_within_atomic_spheres_μB": {"Co": 2.65}}, "structure": {"cell": {"a": 4.836, "b": 6.668, "c": 4.927, "beta": 91.71}, "sites": [["Sr", "1a", 0, 0, 0], ["Zn", "1b", 0, 0.5, 0], ["Co", "2l", 0.5, 0.2643, 0.5], ["F", "2m", 0.3679, 0, 0.7004], ["F", "2n", 0.3194, 0.5, 0.7124], ["F", "4o", 0.1858, 0.2845, 0.2267]], "relaxed_in": "r²SCAN+U (U = 2.3 eV on Co)", "starting_structure": "a calculated one from the Alexandria database"}, "ground_state": {"method": "r²SCAN+U", "program": "dft", "energy_above_hull_meV_per_atom": 75, "band_gap_eV": 3.98, "magnetic_order": "antiferromagnetic"}, "run_times": {"this_property": ["HSE06 single point with band energies (24 atoms, 16 k-points, bands at 1 k-point, spin-polarised): 43 s on 16 vCPUs (AMD EPYC)."]}}